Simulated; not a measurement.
{"formula": "V3Ni", "space_group": "Pm-3n", "property": "vacancy", "of": {"defect": "V vacancy", "charge": 0}, "method": {"name": "r²SCAN supercell, relaxed in a fixed cell", "program": "dft", "known_error": "In 25 pure metals the vacancy's energy was 0.3 eV from the measured one on average and up to 1.1 eV off; no alloy or metallic compound was checked, and of magnetic compounds only two oxides, whose O vacancies were 0.3 and 0.9 eV too high."}, "caution": "The crystal's structure or ground state is in some doubt; see the notes after the results.", "values": {"formation_energy_with_its_atom_put_in_its_element_eV": null, "element_as": null, "change_of_net_moment_muB": null}, "structure": {"cell": {"a": 4.641}, "sites": [["V", "6c", 0.25, 0, 0.5], ["Ni", "2a", 0, 0, 0]], "relaxed_in": "r²SCAN", "starting_structure": "a calculated one from the Materials Project"}, "ground_state": {"method": "r²SCAN", "program": "dft", "energy_above_hull_meV_per_atom": 0, "magnetic_order": "antiferromagnetic"}, "notes_on_the_results": {"notes": ["Its energy isn't settled. It changes the moments of atoms over 5.2 Å away by up to 0.3 μB, so the supercell has left the crystal's magnetic state. In a supercell of 64 atoms that repeats every 9.3 Å, the calculation gave 2.64 eV for the vacancy on V, against bcc V (space group Im-3m). The cell's net moment changed by 2.32 μB. A lone vacancy's energy in this crystal may be very different, so nothing here counts as a value. A learned potential (PET-OMat) gave DFT its first guess.", "The remaining notes are on the crystal's structure and ground state.", "DFT often gives a metal weak moments that the real one lacks, so this one's may not be real."]}, "run_times": {"this_property": ["The learned potential PET-OMat, relaxations of a supercell with a vacancy (63 atoms, 2 defect positions): 23 s on 16 vCPUs (Intel Xeon).", "r²SCAN relaxation in a fixed cell, 3 runs (3×3×3 k-mesh, spin-polarised, 5 steps): from 32 min (63 atoms) to 47 min (64 atoms) on 16 vCPUs (AMD EPYC), summing to 2.0 h.", "r²SCAN single point, 2 runs (spin-polarised): 65 s (8 atoms, 2,048 k-points) and 8.6 min (63 atoms, 3×3×3 k-mesh) on 16 vCPUs (AMD EPYC).", "r²SCAN single point (8 atoms, 216 k-points, spin-polarised): 43 s on 4 vCPUs (AMD EPYC).", "r²SCAN single point, 4 runs (63 atoms, spin-polarised): from 67 min (3×3×3 k-mesh) to 3.0 h (256 k-points) on 32 vCPUs, summing to 7.2 h.", "r²SCAN single point, with its SCF unconverged, 2 runs (63 atoms, 3×3×3 k-mesh, spin-polarised): 17 to 19 min each on 16 vCPUs (AMD EPYC).", "Together these used 274 vCPU-hours.", "Its runs, timed or not, include those on the perfect crystal, but not any shared ones behind its element's energy."]}}